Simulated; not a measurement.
{"formula": "Na2CuMnF8", "space_group": "Cmmm", "property": "electric field gradients and quadrupole couplings", "method": {"name": "r²SCAN+U (U = 3 eV on Cu and 1.7 eV on Mn)", "program": "dft", "known_error": "In our tests on 74 crystals, none a known magnet or with a U, 83 quadrupole couplings lay typically 10% from the measured ones, but small ones can be far off, and in four salts with nearly degenerate d orbitals Fe's Mössbauer splittings were mostly 1.6 to 3 times too large."}, "notes": ["The gradients are for atoms at rest. Vzz is the tensor's principal value of largest size. A coupling is the size of eQVzz/h, for the isotope's tabulated quadrupole moment Q (Stone, IAEA, INDC(NDS)-0833, 2021). A site's number counts its element's sites in the structure's order.", "The gradients are those of the magnetic state, whose order, uneven filling of the orbitals or slight distortion can give a site a gradient or an asymmetry that the structure's symmetry forbids. Where it makes a site's atoms differ, the largest is given. An NQR line leaves out the hyperfine field of that order, which would split it.", "The remaining notes are on the crystal's structure and ground state.", "In our tests on five chlorides and bromides, the gap in r²SCAN with a U was up to 1.5 eV too narrow. We have tested no fluoride, whose gap may be several eV too narrow.", "r²SCAN+U can choose the wrong magnetic order, or give one to a crystal that really has none.", "Where Cu is beyond divalent, the gap and the moments can be false: r²SCAN with a U gave both to LaCuO₃, whose films are paramagnetic metals (Wang et al., arXiv:2504.07369, 2025)."], "caution": "The crystal's structure or ground state is in some doubt; see the notes after the results.", "structure": {"cell": {"a": 6.687, "b": 7.078, "c": 6.414}, "sites": [["Na", "4k", 0, 0, 0.247], ["Cu", "2b", 0.5, 0, 0], ["Mn", "2c", 0.5, 0, 0.5], ["F", "4g", 0.2287, 0, 0], ["F", "4h", 0.2312, 0, 0.5], ["F", "8n", 0, 0.3258, 0.2906]], "relaxed_in": "r²SCAN+U (U = 3 eV on Cu and 1.7 eV on Mn)", "starting_structure": "a calculated one from the Alexandria database"}, "values": {"sites": {"Na": {"Vzz_1e21_V_per_m2": 0.8, "asymmetry": 0.62, "isotope": "23Na", "quadrupole_coupling_size_MHz": 2.0, "highest_NQR_line_MHz": 1.06}, "Cu": {"Vzz_1e21_V_per_m2": 16.5, "asymmetry": 0.47, "Vzz_axis": "along a (towards a neighbouring F)", "isotope": "63Cu", "quadrupole_coupling_size_MHz": 87.6, "highest_NQR_line_MHz": 45.4}, "Mn": {"Vzz_1e21_V_per_m2": -2.49, "asymmetry": 0.46, "isotope": "55Mn", "quadrupole_coupling_size_MHz": 19.8, "highest_NQR_line_MHz": 5.74}, "F1": {"Vzz_1e21_V_per_m2": 11.3, "asymmetry": 0.0}, "F2": {"Vzz_1e21_V_per_m2": 14.2, "asymmetry": 0.07}, "F3": {"Vzz_1e21_V_per_m2": 13.2, "asymmetry": 0.5}}}, "ground_state": {"method": "r²SCAN+U", "program": "dft", "energy_above_hull_meV_per_atom": 35, "magnetic_order": "antiferromagnetic", "kind_of_order_is_decided_in_this_method": false}, "notes_on_the_results": {"notes": ["By Löwdin's projections, Cu's d orbitals hold 9.15 electrons, and dxy + dx²−y² − (dxz + dyz)/2 − dz² is +0.78, with z along the axis of Vzz. These counts move charge from anions to cations, so they compare only between sites with like neighbours, and to about 0.03 electron. A positive imbalance makes Vzz more positive, but uneven p orbitals, which aren't counted, often outweigh it.", "The remaining notes are on the crystal's structure and ground state.", "The crystal's relaxation began in space group P-1 with 12 atoms in the primitive cell, and ended within 0.03 Å of the higher symmetry of space group Cmmm.", "The magnetic order is undecided, since the lowest states are too close to rank with confidence.", "The gap depends on the order: in r²SCAN+U and on the same k-points, another state, with a net moment of 2.0 μB per formula unit, has a gap that is 0.06 eV narrower.", "The electrons with a U may settle in several states, and this is the lowest that a search found in this cell."]}, "run_times": {"this_property": ["r²SCAN+U single point with electric field gradients (24 atoms, 128 k-points, spin-polarised): 41 s on 16 vCPUs (Intel Xeon).", "r²SCAN+U single point (24 atoms, 128 k-points, spin-polarised): 26 s on 16 vCPUs (AMD EPYC).", "Together these used 18 vCPU-minutes."]}}